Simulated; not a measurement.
{"material": "amorphous SiO₂/largely crystalline HfO₂ with an oxide layer of 75% Ti and 25% Mo", "family": "dipole layers between amorphous silica and largely crystalline hafnia", "design": {"dopant": "Ti", "codopant": "Mo", "share": 25}, "added_cations_1e14_per_cm2": {"Mo": 1.81, "Ti": 5.44}, "method": "Learned potentials made this structure. NEP89 quenched the two films, and PET-MAD relaxed them, and then, with every mass set to 25 u, melted the middle of the stack at 5000 K, held it at 3200 K for 4.5 ps, cooled it to 1400 K in 9 ps and then to 100 K, and relaxed it. r²SCAN at 500 eV (PAW, Γ point, dipole correction) then relaxed it for up to 12 steps, towards 0.12 eV/Å. Atoms tagged 0 stayed where the potentials put them, and those tagged 2 moved as one body. The undoped stacks' and crystalline oxides' values were calculated beforehand in the DFT code, with the same PAW files. A threshold shift is the vacuum step of a blank, which is the same stack with a layer of HfO₂, less this stack's.", "check_against_measurements": "This method missed its check: for six elements, differences between mean shifts were 0.32 V off, where 0.25 was allowed and predicting no change gives 0.44. That supports a large change's direction, and not its size. The other quantities are unchecked. No measured shift was compared for Mo. Measured with Ti alone, in other stacks: about +0.25 V for 1 nm of its oxide (Maeng et al., Applied Physics Letters 96, 082905, 2010).", "limits": "There is no silicon channel, gate metal or fixed charge, and the layer was put at the interface by hand. The potentials have no explicit long-range electrostatics. PET-MAD's energies favour large dipoles more than r²SCAN's do, so it probably exaggerates differences between layers. The slab's free faces can set its gap. The melt's height is fixed by an assumed volume for each oxide, which the added thickness mostly repeats.", "note": "This is one small glass. Its step scatters from glass to glass by 0.6 to 1.2 V, depending on the layer, so only the mean of many is a prediction. A state's shares are as the DFT code divides it among the atoms, and another division would give other shares.", "zero_of_the_shifts": "The blank only adds HfO₂ to HfO₂, which should shift nothing, yet its vacuum step lies 0.26 ± 0.05 V from that of the stack with no layer, for an unknown cause. So the zero of these shifts is unsure by about that much, and those from the blank were mostly more negative than the measured ones. This layer's mean shift is negative from the blank and positive from the stack with no layer, so the calculation doesn't show which way it moves a threshold.", "threshold_shift_of_all_cells_V": {"mean": -0.128, "standard_error": 0.061, "cells": 125, "mean_from_the_stack_with_no_layer": 0.131}, "r2SCAN": {"vacuum_step_hafnia_less_silica_eV": -1.593, "slab_gap_eV": 2.959, "highest_filled_state_shares": {"O": 0.95, "Si": 0.01, "Hf": 0.02, "Ti": 0.02, "Mo": 0.0}, "lowest_empty_state_shares": {"O": 0.37, "Si": 0.01, "Hf": 0.02, "Ti": 0.06, "Mo": 0.55}, "threshold_shift_V": 0.21, "largest_force_left_eV_per_angstrom": 0.104, "dopants": {"Mo": {"effective_coordination_number": 4.08, "oxygen_bond_angstrom": 1.782, "share_of_its_oxygens_on_Si": 0.11, "share_of_its_oxygens_on_Hf": 0.44}, "Ti": {"effective_coordination_number": 4.74, "oxygen_bond_angstrom": 1.89, "share_of_its_oxygens_on_Si": 0.24, "share_of_its_oxygens_on_Hf": 0.64}}, "Si_O_Si_bridges": 44, "oxygens_on_one_Si": 8, "O_O_bonds": 0}, "structure_from_the_learned_potentials": {"cell_angstrom": [10.5, 10.5, 29.0], "elements": "O O O O O O O O Si O Si O O O Si O Si O O Si O Si O O Si Si Si O O O Si O O O Si O Si O O O Si O O O O O O O O Si Si Si Si O Si O O O O Si O O Si O Si O Si O O O Si Si Hf O O Hf Hf O O O O Hf O O O O O Hf O Hf O O O O Hf O O Hf O Hf O Hf O O O O O O Hf O O O O Hf Hf Hf O Hf O O Hf O O O Hf O Hf O O O Hf Hf O O Hf O Hf O O O Hf O Hf O O O O O O O Ti Ti O O Mo O O Ti O O O Mo Ti O O O Ti O O Ti", "tags": "00101010110110110010100000011110010101010110100010100010111100111010101121212222121221211112112121121212221122221211212211212212212211211112121111111111111111111111111111", "positions_angstrom": [[5.346, 7.885, 5.373], [6.791, 5.822, 5.774], [3.735, 10.299, 11.023], [0.037, 2.566, 6.589], [7.141, 6.647, 12.218], [3.437, 4.273, 8.008], [8.885, 4.763, 11.997], [1.665, 0.792, 5.621], [3.73, 8.688, 11.342], [6.023, 0.511, 9.944], [1.586, 2.216, 6.383], [7.366, 5.125, 9.893], [8.503, 0.045, 10.154], [2.336, 8.826, 7.119], [7.214, 10.227, 9.221], [1.932, 3.163, 10.104], [7.77, 0.373, 6.221], [4.191, 5.452, 5.749], [6.294, 4.156, 12.051], [1.474, 7.513, 7.596], [4.997, 1.848, 11.951], [8.383, 5.905, 6.043], [7.542, 0.557, 7.817], [5.347, 9.317, 7.569], [9.937, 8.491, 5.833], [5.214, 8.133, 8.684], [2.143, 9.734, 5.758], [0.984, 4.645, 11.914], [4.534, 8.184, 12.638], [4.228, 8.018, 9.919], [9.316, 9.902, 11.385], [5.153, 6.782, 7.768], [8.458, 3.424, 7.908], [2.002, 2.526, 12.954], [2.932, 2.97, 8.823], [2.223, 8.147, 11.564], [5.375, 6.476, 6.171], [6.663, 8.507, 14.196], [8.534, 5.994, 7.668], [10.4, 6.831, 11.219], [9.028, 3.075, 6.41], [8.226, 4.285, 16.194], [9.934, 4.795, 9.617], [8.937, 9.77, 5.922], [9.819, 0.33, 12.633], [9.098, 7.178, 5.296], [3.725, 9.862, 5.317], [1.899, 6.135, 6.816], [8.319, 8.872, 12.116], [8.52, 4.809, 8.778], [7.758, 7.814, 13.178], [2.922, 4.879, 6.577], [5.168, 9.394, 5.941], [10.449, 7.977, 7.287], [10.17, 7.589, 15.186], [0.84, 8.941, 5.054], [6.747, 8.625, 9.275], [8.767, 1.926, 14.746], [9.0, 7.3, 14.105], [2.132, 3.55, 11.689], [6.382, 10.398, 5.508], [2.355, 1.893, 7.769], [0.941, 7.911, 10.622], [4.154, 2.144, 9.509], [4.942, 3.383, 12.374], [8.192, 1.866, 5.713], [4.682, 1.048, 10.578], [2.261, 3.598, 5.785], [1.523, 7.37, 9.197], [8.988, 4.465, 5.558], [10.196, 5.232, 11.167], [7.389, 5.208, 11.539], [3.909, 2.465, 23.521], [9.656, 7.627, 16.712], [2.62, 4.218, 23.891], [5.574, 7.667, 18.532], [1.244, 4.217, 22.421], [0.122, 9.467, 22.125], [7.901, 5.96, 21.93], [7.896, 9.462, 21.93], [4.726, 3.342, 14.008], [3.906, 9.465, 23.522], [3.666, 6.497, 15.359], [5.375, 5.966, 22.123], [5.06, 7.715, 23.942], [4.001, 4.253, 20.086], [2.648, 9.465, 21.939], [2.01, 2.503, 14.958], [6.04, 0.358, 16.536], [8.247, 5.887, 19.82], [1.802, 7.846, 17.051], [7.866, 7.714, 23.883], [7.238, 9.128, 18.107], [6.737, 0.64, 20.13], [1.243, 7.718, 22.423], [6.788, 4.179, 20.315], [2.615, 0.715, 23.893], [2.992, 9.497, 19.742], [1.513, 7.729, 19.88], [3.912, 5.965, 23.519], [3.096, 1.091, 15.633], [6.495, 4.216, 22.416], [1.983, 10.263, 18.008], [10.306, 7.718, 23.946], [5.062, 4.216, 23.944], [2.618, 7.718, 23.894], [6.793, 7.772, 20.274], [9.342, 3.987, 19.909], [9.154, 9.465, 23.514], [2.651, 5.969, 21.938], [0.124, 2.467, 22.125], [5.37, 9.467, 22.126], [1.472, 4.368, 20.33], [9.156, 2.466, 23.515], [2.102, 9.864, 16.004], [2.932, 2.484, 19.817], [5.058, 0.716, 23.946], [5.443, 0.873, 18.447], [7.864, 0.718, 23.879], [10.304, 0.716, 23.943], [0.31, 0.79, 18.677], [3.599, 9.054, 15.011], [7.867, 4.218, 23.892], [5.601, 4.32, 16.518], [6.487, 0.717, 22.414], [7.898, 2.474, 21.931], [8.268, 9.405, 19.816], [0.127, 5.968, 22.13], [10.309, 4.214, 23.945], [1.483, 0.702, 20.313], [1.241, 0.717, 22.421], [9.156, 5.964, 23.517], [4.003, 0.777, 20.056], [8.522, 9.901, 15.407], [6.49, 7.717, 22.413], [4.332, 6.006, 18.242], [2.933, 6.056, 19.756], [4.059, 7.725, 20.066], [4.256, 2.527, 18.254], [2.65, 2.463, 21.939], [5.507, 4.257, 18.659], [5.372, 2.467, 22.125], [8.054, 2.401, 19.811], [9.282, 0.779, 20.043], [2.855, 4.256, 15.635], [0.465, 9.03, 14.832], [1.345, 2.618, 18.469], [1.774, 5.412, 18.053], [6.752, 2.558, 18.326], [9.31, 7.657, 19.948], [6.906, 9.366, 16.233], [0.048, 7.659, 18.379], [0.371, 3.602, 15.842], [5.656, 5.913, 14.252], [4.672, 4.793, 15.157], [9.871, 5.834, 18.486], [0.108, 9.283, 10.617], [4.819, 7.904, 14.475], [0.764, 6.364, 15.102], [0.609, 0.962, 15.563], [6.862, 5.916, 18.426], [9.232, 2.947, 16.113], [0.425, 4.269, 18.861], [9.962, 9.462, 18.46], [3.65, 4.169, 11.781], [9.356, 2.171, 17.824], [2.081, 6.187, 16.314], [5.686, 7.948, 16.419], [4.544, 9.489, 18.397], [9.769, 0.176, 14.47]]}, "structure_after_r2SCAN": {"cell_angstrom": [10.5, 10.5, 29.0], "elements": "O O O O O O O O Si O Si O O O Si O Si O O Si O Si O O Si Si Si O O O Si O O O Si O Si O O O Si O O O O O O O O Si Si Si Si O Si O O O O Si O O Si O Si O Si O O O Si Si Hf O O Hf Hf O O O O Hf O O O O O Hf O Hf O O O O Hf O O Hf O Hf O Hf O O O O O O Hf O O O O Hf Hf Hf O Hf O O Hf O O O Hf O Hf O O O Hf Hf O O Hf O Hf O O O Hf O Hf O O O O O O O Ti Ti O O Mo O O Ti O O O Mo Ti O O O Ti O O Ti", "tags": "00101010110110110010100000011110010101010110100010100010111100111010101121212222121221211112112121121212221122221211212211212212212211211112121111111111111111111111111111", "positions_angstrom": [[5.346, 7.885, 5.373], [6.791, 5.822, 5.774], [3.627, 10.408, 10.974], [0.037, 2.566, 6.589], [7.143, 6.768, 12.024], [3.437, 4.273, 8.008], [8.884, 4.849, 11.986], [1.665, 0.792, 5.621], [3.645, 8.793, 11.23], [5.964, 0.45, 9.928], [1.586, 2.216, 6.383], [7.351, 5.111, 9.859], [8.487, 0.155, 10.042], [2.336, 8.826, 7.119], [7.181, 10.224, 9.192], [1.893, 3.156, 10.061], [7.77, 0.373, 6.221], [4.191, 5.452, 5.749], [6.292, 4.238, 12.019], [1.474, 7.513, 7.596], [5.045, 1.891, 11.904], [8.383, 5.905, 6.043], [7.542, 0.557, 7.817], [5.347, 9.317, 7.569], [9.937, 8.491, 5.833], [5.214, 8.133, 8.684], [2.143, 9.734, 5.758], [1.029, 4.78, 11.826], [4.573, 8.265, 12.414], [4.116, 8.12, 9.814], [9.375, 10.017, 11.197], [5.153, 6.782, 7.768], [8.458, 3.424, 7.908], [1.977, 2.631, 12.872], [2.932, 2.97, 8.823], [2.157, 8.24, 11.53], [5.375, 6.476, 6.171], [6.645, 8.7, 13.924], [8.534, 5.994, 7.668], [10.344, 6.926, 11.18], [9.028, 3.075, 6.41], [8.173, 4.529, 15.771], [9.93, 4.831, 9.612], [8.937, 9.77, 5.922], [9.924, 0.511, 12.36], [9.098, 7.178, 5.296], [3.725, 9.862, 5.317], [1.899, 6.135, 6.816], [8.392, 9.011, 11.967], [8.52, 4.809, 8.778], [7.742, 7.954, 12.964], [2.922, 4.879, 6.577], [5.168, 9.394, 5.941], [10.449, 7.977, 7.287], [10.159, 7.798, 14.888], [0.84, 8.941, 5.054], [6.743, 8.61, 9.282], [8.82, 2.167, 14.336], [8.942, 7.412, 13.911], [2.123, 3.631, 11.601], [6.382, 10.398, 5.508], [2.355, 1.893, 7.769], [0.91, 7.96, 10.554], [4.182, 2.2, 9.496], [4.944, 3.438, 12.272], [8.192, 1.866, 5.713], [4.667, 1.082, 10.551], [2.261, 3.598, 5.785], [1.522, 7.331, 9.188], [8.988, 4.465, 5.558], [10.187, 5.322, 11.143], [7.393, 5.271, 11.488], [3.847, 2.757, 23.14], [9.66, 7.888, 16.414], [2.558, 4.51, 23.51], [5.52, 7.954, 18.188], [1.182, 4.509, 22.04], [0.06, 9.759, 21.744], [7.84, 6.252, 21.55], [7.834, 9.754, 21.549], [4.66, 3.454, 13.892], [3.844, 9.757, 23.141], [3.618, 6.704, 15.026], [5.313, 6.258, 21.743], [4.998, 8.007, 23.562], [3.942, 4.536, 19.744], [2.586, 9.757, 21.558], [2.027, 2.71, 14.855], [6.009, 0.636, 16.155], [8.196, 6.166, 19.451], [1.786, 8.084, 16.746], [7.804, 8.006, 23.502], [7.182, 9.398, 17.737], [6.68, 0.91, 19.738], [1.181, 8.01, 22.042], [6.751, 4.471, 19.944], [2.553, 1.007, 23.512], [2.947, 9.786, 19.387], [1.453, 8.01, 19.546], [3.85, 6.257, 23.138], [3.089, 1.284, 15.51], [6.433, 4.509, 22.035], [1.893, 10.47, 17.701], [10.244, 8.01, 23.566], [5.0, 4.508, 23.563], [2.556, 8.01, 23.514], [6.736, 8.071, 19.907], [9.286, 4.238, 19.48], [9.092, 9.757, 23.133], [2.59, 6.261, 21.557], [0.062, 2.76, 21.744], [5.308, 9.76, 21.745], [1.404, 4.626, 19.953], [9.094, 2.758, 23.134], [2.07, 10.042, 15.706], [2.858, 2.765, 19.44], [4.996, 1.009, 23.565], [5.361, 1.168, 18.052], [7.803, 1.01, 23.498], [10.243, 1.008, 23.562], [0.241, 1.057, 18.3], [3.552, 9.273, 14.68], [7.806, 4.511, 23.511], [5.616, 4.568, 16.244], [6.426, 1.009, 22.033], [7.836, 2.766, 21.55], [8.198, 9.705, 19.448], [0.065, 6.26, 21.749], [10.247, 4.507, 23.564], [1.428, 1.014, 19.934], [1.179, 1.009, 22.04], [9.094, 6.256, 23.136], [3.952, 1.073, 19.673], [8.497, 10.137, 15.083], [6.428, 8.009, 22.032], [4.284, 6.286, 17.894], [2.885, 6.334, 19.405], [4.0, 8.009, 19.707], [4.17, 2.829, 17.884], [2.588, 2.755, 21.558], [5.447, 4.546, 18.33], [5.31, 2.76, 21.745], [7.988, 2.666, 19.434], [9.235, 1.07, 19.687], [2.838, 4.5, 15.46], [0.433, 9.232, 14.512], [1.271, 2.885, 18.072], [1.746, 5.67, 17.73], [6.668, 2.833, 17.974], [9.244, 7.95, 19.603], [6.863, 9.64, 15.876], [-0.001, 7.963, 18.081], [0.333, 3.849, 15.596], [5.629, 6.101, 13.994], [4.642, 5.0, 14.908], [9.847, 6.133, 18.178], [0.114, 9.342, 10.404], [4.798, 8.092, 14.249], [0.755, 6.585, 14.779], [0.59, 1.157, 15.346], [6.82, 6.211, 18.068], [9.182, 3.191, 15.741], [0.373, 4.546, 18.472], [9.872, 9.749, 18.12], [3.66, 4.206, 11.638], [9.23, 2.368, 17.425], [2.055, 6.425, 16.0], [5.629, 8.209, 16.098], [4.479, 9.772, 18.024], [9.777, 0.41, 14.183]]}, "run_times": ["melt and quench of 2 cells with the learned potential PET-MAD, 64 runs (170 atoms): 2,052 to 5,872 s each on 4 vCPUs (AMD EPYC, Intel Xeon).", "r²SCAN relaxation, 127 runs (170 atoms): 117 to 719 s each on 16 vCPUs (AMD EPYC, Intel Xeon).", "HSE06 single point, 4 runs (170 atoms): 478 to 1,026 s each on 16 vCPUs (AMD EPYC, Intel Xeon)."]}